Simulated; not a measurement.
{"formula": "SrAu", "space_group": "Cmcm", "property": "relaxed structure and formation energy", "method": {"name": "r²SCAN", "program": "dft", "known_error": "On alloys and other crystals with few anions or none in our tests, it missed measured formation enthalpies by 0.05 eV per atom and volumes by 1.5% on average. Its competing phases and elements may have used any of our builds. Put on one zero, their energies agreed within 0.13 meV per atom in nine of ten, but about one magnetic run in fifty ended in another state."}, "notes": ["A learned potential took the relaxation's first steps, and DFT finished it. No distortion of lower symmetry was looked for, except any that an order of spins or orbitals brings, so the crystal may be unstable against one.", "The values with spin–orbit coupling rest on a further run, with no atom moved. All the others leave it out.", "The hull is built from a list of measured and predicted phases of these elements, in the same method. Most of those were relaxed by a learned potential and then loosely by DFT, which in a few left the potential's cell as it was.", "In our tests the cohesive energies of 22 transition metals missed by 0.4 eV per atom on average, and a compound carries its elements' errors in proportion.", "The states at the Fermi level are averaged over about 0.1 eV.", "The formation energy is relative to fcc Sr (ferromagnetic in r²SCAN, unlike the real metal; the moments lower that metal by about 8 meV per Sr atom) and fcc Au."], "values": {"formation_energy_eV_per_atom": -0.818, "energy_above_hull_meV_per_atom": 0, "cohesive_energy_eV_per_atom": 3.43, "band_gap_eV": 0.0, "states_at_fermi_level_per_eV_per_atom": 0.62, "unenhanced_sommerfeld_coefficient_mJ_per_K2_per_mol_of_atoms": 1.47, "density_g_per_cm3": 8.02, "volume_Å3_per_atom": 29.46, "magnetic_order": "none", "formation_energy_with_spin_orbit_eV_per_atom": -0.815, "band_gap_with_spin_orbit_eV": 0.0, "states_at_fermi_level_with_spin_orbit_per_eV_per_atom": 0.66, "dimensions_of_bonding": 3, "is_polar": false, "nearest_neighbours_Å": {"Au–Au": 2.96, "Sr–Au": 3.27}, "neighbours": {"Sr": "7 Au (4 at 3.27 and 3 at 3.30 Å) and 6 Sr (2 at 3.98 and 4 at 4.11 Å)", "Au": "2 Au at 2.96 Å (106° apart) and 7 Sr (4 at 3.27 and 3 at 3.30 Å)"}, "lowest_mixture_of_other_formulas": [{"formula": "Sr5Au6", "space_group": "Cmmm", "share_of_atoms": 0.55, "formation_energy_eV_per_atom": -0.813, "structure_is_by_analogy": true}, {"formula": "Sr5Au4", "space_group": "Pnma", "share_of_atoms": 0.45, "formation_energy_eV_per_atom": -0.751, "structure_is_by_analogy": true}], "energy_above_that_mixture_meV_per_atom": -33}, "measured": ["Measured on SrAu (P21/m): volume 29.10 Å³/atom (diffraction)."], "structure": {"cell": {"a": 4.309, "b": 11.587, "c": 4.721}, "sites": [["Sr", "4c", 0, 0.1385, 0.25], ["Au", "4c", 0, 0.4229, 0.25]], "relaxed_in": "r²SCAN", "before_relaxation": {"source": "a calculated one from the Alexandria database", "space_group": "Cmcm", "cell": {"a": 4.23, "b": 11.685, "c": 4.873}, "sites": [["Sr", "4c", 0, 0.138, 0.25], ["Au", "4c", 0, 0.4217, 0.25]]}}, "notes_on_the_results": {"notes": ["Another structure of this formula, a measured one (COD 1510308) in space group P2_1/m, lies 3 meV per atom below the crystal, which counts as a tie, and has nearly the same volume.", "The relaxed crystal is itself among the listed phases, one built by analogy with a form of CaAu.", "No lower state came from starting with parallel or opposed spins."]}, "run_times": {"relaxation_and_ground_state": ["The learned potential PET-MAD, first guess at the structure, which DFT may not use (4 atoms): 11 s on 4 vCPUs (AMD EPYC).", "r²SCAN single point, 11 runs: from 6 s (4 atoms, 270 k-points, light settings) to 22 s (8 atoms, 144 k-points, spin-polarised, light settings) on 4 vCPUs, summing to 2.1 min.", "r²SCAN relaxation (4 atoms, 320 k-points, 4 steps): 13 s on 4 vCPUs (AMD EPYC).", "r²SCAN relaxation (4 atoms, 1,920 k-points, 6 steps): 17 s on 16 vCPUs (AMD EPYC).", "r²SCAN single point with band energies (4 atoms, 420 k-points, bands at 302 k-points): 16 s on 4 vCPUs (Intel Xeon).", "r²SCAN single point with density of states (4 atoms, 1,296 k-points): 25 s on 4 vCPUs (AMD EPYC).", "r²SCAN+SOC single point with density of states (4 atoms, 1,296 k-points): 20 s on 16 vCPUs (AMD EPYC).", "Together these used 23 vCPU-minutes."]}}